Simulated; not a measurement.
{"formula": "Y2AgAuSe4", "space_group": "P-6m2", "property": "electronic permittivity and Born charges", "method": {"name": "HSE06 perturbation theory, with the ions held, on the structure from r²SCAN+rVV10", "program": "dft", "known_error": "In our tests of HSE06 on 19 crystals without moments, the electronic permittivity was typically 2% from the measured one, and at worst 35% too low."}, "notes": ["The indices and the reflectance, at normal incidence, hold well below the gap and above the vibrations, and the polarisability is by Clausius and Mossotti's relation. A single permittivity is a mean over directions, and the single index and the reflectance follow from the mean electronic permittivity. The principal indices are listed lowest first, and the birefringence is their spread.", "Tensors have x along a and y in the plane of a and b, and a Born tensor is that of the atom at its site's listed position, with a row for each direction of the field. An element's sites are numbered in the structure's order.", "The structure's stability wasn't tested in HSE06.", "The values leave out spin–orbit coupling.", "The remaining notes are on the crystal's structure and ground state.", "r²SCAN+rVV10 puts Cu's and Ag's filled d levels too high, so such a compound's gap is typically 0.6 to 1.1 eV too narrow, and can close.", "With spin–orbit coupling a gap in r²SCAN+rVV10 is usually too narrow, so it needn't be nearer the real one than the gap without."], "structure": {"cell": {"a": 4.192, "c": 15.698}, "sites": [["Ag", "1a", 0, 0, 0], ["Y", "2h", "1/3", "2/3", 0.2522], ["Au", "1f", "2/3", "1/3", 0.5], ["Se", "2g", 0, 0, 0.1561], ["Se", "2i", "2/3", "1/3", 0.3474]], "relaxed_in": "r²SCAN+rVV10", "starting_structure": "a calculated one from the Open Quantum Materials Database"}, "values": {"electronic_permittivity": 5.49, "refractive_index": 2.34, "principal_refractive_indices": [2.242, 2.242, 2.531], "birefringence": 0.289, "reflectance_below_the_gap": 0.161, "electronic_polarisability_Å3_per_formula_unit": 34.2, "electronic_permittivity_tensor": [[5.03, 0, 0], [0, 5.03, 0], [0, 0, 6.41]], "born_charges_e": [{"site": "Ag", "mean": 0.65, "tensor": [[0.24, 0, 0], [0, 0.24, 0], [0, 0, 1.47]]}, {"site": "Y", "mean": 3.6, "tensor": [[4.11, 0, 0], [0, 4.11, 0], [0, 0, 2.58]]}, {"site": "Au", "mean": 0.26, "tensor": [[-0.15, 0, 0], [0, -0.15, 0], [0, 0, 1.08]]}, {"site": "Se1", "mean": -2.13, "tensor": [[-2.18, 0, 0], [0, -2.18, 0], [0, 0, -2.03]]}, {"site": "Se2", "mean": -1.93, "tensor": [[-1.98, 0, 0], [0, -1.98, 0], [0, 0, -1.83]]}]}, "ground_state": {"method": "r²SCAN+rVV10", "program": "dft", "energy_above_hull_meV_per_atom": 136, "magnetic_order": "none"}, "run_times": {"this_property": ["HSE06 single point (8 atoms, 50 k-points): 10 s on 16 vCPUs (AMD EPYC).", "HSE06 DFPT permittivity and Born charges with their ground state (8 atoms, 50 k-points, further k-points of its own for the field's response): 2.3 min on 32 vCPUs (Intel Xeon).", "Together these used 76 vCPU-minutes."]}}